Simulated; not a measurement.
{"film": "amorphous Al₂SiO₅", "guest": "Ta", "charge": "0", "method": "Plane-wave PAW DFT in our DFT code, at Γ, in fixed periodic cells with one added atom of the guest. Many starts were proposed by a learned potential, and r²SCAN found every structure here, with a cutoff of 330 eV, coarse grids and a held total spin. Energies are single points at those structures, with a free spin and the program's search for lower electronic states, in r²SCAN, r²SCAN+rVV10 and PBEsol at 570 eV, and in HSE06 and DD-PBE0 at 510 eV. (The cutoffs are smooth, and the program's warnings quote their upper ends, 10% higher.) Another method may prefer another site, spin or path than r²SCAN's. DD-PBE0 is PBE0 with 1/ε∞ of exact exchange, here 0.39. A full shell with a wide gap was tested for a magnetic state only in r²SCAN. There is no spin–orbit coupling, and no thermal or zero-point term. A cell's highest filled and lowest empty Kohn–Sham levels are given where they lie at the guest, shifted for its images, which can put them outside the gap.", "cells": "The film is modelled by 6 periodic cells, with no surface, which were chosen from 8 for a low energy, a wide gap and few dangling bonds. First the learned potential PET-MAD-S 1.6 quenched them from the melt at a median rate of about 70 K/ps, with springs to keep hot anions from pairing. r²SCAN, in an earlier build of our DFT code, then aged each by keeping whichever of over 100 local disturbances lowered it, and r²SCAN+rVV10 relaxed it to zero stress. This record uses 2 of them.", "check_against_measurements": "This film and charge haven't been checked. In the method's main check, which it missed, singly charged ions' barriers in SiO₂ and As₂Se₃ were about a quarter too low. Six looser comparisons were from 56% too low to 31% too high, and four disputed or doubtful measurements were missed by factors of 2 to 9.", "known_errors": "Cells' barriers scatter by a median 21% of their mean. A missed chain leaves a barrier too high, and a missed site too low. Searched twice as hard from another seed, 11 barriers under 2.8 eV moved by a mean of 7% (37% at worst). Higher ones are usually too high: 11 moved by a mean of 12% (39% at worst), mostly downwards. The RPA, at r²SCAN's structures, differed from 113 full shells' barriers by a mean of 4%, and VASP's r²SCAN from 14 barriers by 1%. In cells four times as large, 9 barriers at charge +1 moved by a mean of 1.4%, and 3 other saddles weren't found again. Real films have rarer and deeper traps, and other defects, than a few small cells do.", "film_alone": {"atoms_in_a_cell": {"Al": 28, "O": 70, "Si": 14}, "density_g_per_cm3": 2.85, "r²SCAN_permittivity_at_Γ_as_a_median_of_three_cells": {"static": 6.53, "optical": 2.55}, "gap_at_Γ_eV": {"r²SCAN": 4.64, "r²SCAN+rVV10": 4.55, "PBEsol": 3.92, "HSE06": 5.75, "DD-PBE0": 7.94}}, "definitions": "A cell's barrier is the highest top on the lowest chain of hops found that takes the guest from its lowest site to a site at least 10 Å away, and counts from the lowest site. The search, in r²SCAN, pulled the guest from the low sites in many directions, ran elastic bands between some of them, converged the saddles that mattered, and relaxed to both sides of each. The other methods were run only at the first site and r²SCAN's one or two highest tops, so they can miss their own highest. It's that atom's own barrier, with no field and no other defect. The charge is the whole cell's, and the barrier has no correction for its images. The film's strain energy is that of its atoms as they stand, with the guest taken away, over the untouched film. Its lasting change compares the last site with the first, each emptied and relaxed. Two of the film's atoms count as bonded up to 0.33 Å over their covalent radii's sum, unless both are Si, Ge, B or P and they share two or more N, O or C neighbours. A bond is listed as broken or made only if their distance also changes by over 0.5 Å, and a metal's contacts with metals, Si or Ge aren't listed.", "this_charge's_mean_energy_over_the_stablest_at_mid-gap_eV": {"HSE06": 1.89}, "mean_barrier_eV": {"r²SCAN": 3.31, "r²SCAN+rVV10": 3.36, "PBEsol": 3.14, "HSE06": 3.38, "DD-PBE0": 3.52}, "methods_spread_percent_of_r²SCAN's": 11, "methods_agree_on_the_cells'_order": true, "rates": {"about": "log₁₀ of the rate a second of such a move, from each method's mean barrier, with an assumed prefactor of 10¹³ a second, no field, and the film and the charge unchanged. An error of 0.2 eV is 1.5 powers of ten at 400 °C.", "100 °C": {"r²SCAN": -31.7, "r²SCAN+rVV10": -32.4, "PBEsol": -29.4, "HSE06": -32.7, "DD-PBE0": -34.5, "r²SCAN's_slowest_and_fastest_cells": [-34.0, -29.4]}, "400 °C": {"r²SCAN": -11.8, "r²SCAN+rVV10": -12.2, "PBEsol": -10.5, "HSE06": -12.3, "DD-PBE0": -13.4, "r²SCAN's_slowest_and_fastest_cells": [-13.1, -10.5]}}, "by_cell": {"cell 1": {"search": "1892 pulls (647 of them drawing together atoms of the film that had lost a bond) and 32 bands met 659 sites and 154 converged saddles, in 64,157 force calls, of which the last 12,774 gained little or nothing.", "barrier_eV": {"r²SCAN": 3.48, "r²SCAN+rVV10": 3.6, "PBEsol": 3.18, "HSE06": 3.46, "DD-PBE0": 3.55}, "r²SCAN": {"lowest_site": {"film's_bonds_changed": {"broken": {"Al–O": 15, "Si–O": 3}, "made": {"Al–O": 12, "Si–O": 2}}, "neighbours_Å": "O 1.94, O 1.98, O 1.99, O 2.40, Al 2.77", "guest's_Bader_charge_e": 1.76, "cell's_moment_μB": 1.0, "guest's_Hirshfeld_moment_μB": 0.79, "highest_filled_level": {"over_the_film's_valence_edge_eV": 3.09, "share_on_the_guest": 0.66}, "lowest_empty_level": {"over_the_film's_valence_edge_eV": 4.61, "share_on_the_guest": 0.51}, "film's_strain_energy_eV": 11.74, "atoms_within_3.6_Å_of_the_guest_xyz": "O -1.08 0.05 -1.61; O -1.33 -0.45 1.39; O 1.87 -0.17 0.65; O 0.90 2.00 0.98; Al 0.93 -2.58 -0.40; Si -0.31 -0.27 -2.99; Al 2.63 1.55 0.46; O 1.20 0.40 -2.83; Si -1.12 -0.54 2.99; O 1.46 -2.69 1.36; O -2.14 2.58 -0.56; Al 2.62 -1.32 1.84; O 0.14 2.81 -2.07; O -0.47 1.01 3.35"}, "highest_top": {"distance_from_the_lowest_site_Å": 9.3, "film's_bonds_changed_since_then": {"broken": {"Al–O": 15, "Si–O": 4}, "made": {"Al–O": 18, "Si–O": 3, "Si–Si": 1}}, "neighbours_Å": "O 1.94, O 2.12, O 2.19, Si 2.44, Si 2.46, O 2.67, Al 3.37", "guest's_Bader_charge_e": 1.54, "cell's_moment_μB": 1.0, "guest's_Hirshfeld_moment_μB": 0.57, "highest_filled_level": {"over_the_film's_valence_edge_eV": 2.65, "share_on_the_guest": 0.48}, "lowest_empty_level": {"over_the_film's_valence_edge_eV": 4.16, "share_on_the_guest": 0.4}, "film's_strain_energy_eV": 10.51, "atoms_within_3.6_Å_of_the_guest_xyz": "O 0.38 -1.90 0.02; O 1.34 1.43 0.81; O -1.83 0.57 -1.06; Si -1.89 -0.15 1.54; Si 0.09 -1.35 2.06; O 1.74 1.17 -1.66; Al -1.66 -0.63 -2.41; Al 2.76 1.28 -0.28; O -0.42 -1.91 -2.45; O -0.19 0.37 -3.20; O -1.19 -0.59 2.95; Al 0.97 -2.73 -1.49; O -2.67 1.32 1.54; Al -1.30 2.65 1.62; Si 1.44 1.94 2.41; O 1.72 -1.45 2.61; O -3.12 -1.19 1.06; O -0.11 2.15 2.85; Al -3.07 1.79 -0.35; O 2.76 -2.13 -0.86"}, "hops": [{"top_eV": 2.35, "top_is": "the highest point of a pull or a band, as no saddle converged", "neighbours_at_the_top_Å": "O 1.89, O 1.92, O 2.06, Al 2.69, O 2.90", "next_site_eV": 0.7, "neighbours_there_Å": "O 1.90, O 1.92, O 2.06, Al 2.70, O 2.90", "guest_moves_Å": 0.2, "film's_largest_move_Å": 3.0, "lesser_sites_passed": 2}, {"top_eV": 2.85, "top_is": "the highest point of a pull or a band, as no saddle converged", "neighbours_at_the_top_Å": "O 2.10, O 2.19, O 2.22, O 2.23, O 2.30, Al 2.61", "next_site_eV": 1.42, "neighbours_there_Å": "O 2.05, O 2.07, O 2.17, O 2.19, Al 2.83", "guest_moves_Å": 6.5, "film's_largest_move_Å": 2.0, "lesser_sites_passed": 11}, {"top_eV": 3.44, "neighbours_at_the_top_Å": "O 1.96, O 1.97, O 2.15, O 2.33, O 2.52", "next_site_eV": 1.32, "neighbours_there_Å": "O 1.86, O 1.96, O 2.11, O 2.19, Si 2.62", "guest_moves_Å": 0.9, "film's_largest_move_Å": 2.8, "lesser_sites_passed": 5}, {"top_eV": 2.85, "neighbours_at_the_top_Å": "O 1.90, O 1.94, O 2.00, O 2.18, Si 2.57", "next_site_eV": 1.1, "neighbours_there_Å": "O 1.94, O 1.95, O 1.97, O 2.22, Si 2.57", "guest_moves_Å": 0.5, "film's_largest_move_Å": 1.4, "lesser_sites_passed": 2}, {"top_eV": 3.2, "neighbours_at_the_top_Å": "O 2.02, O 2.05, O 2.14, O 2.38, Si 2.55, Si 3.30", "next_site_eV": 0.82, "neighbours_there_Å": "O 1.97, O 2.04, O 2.06, O 2.33, Si 2.45, Al 2.59, O 2.88", "guest_moves_Å": 3.0, "film's_largest_move_Å": 2.2, "lesser_sites_passed": 9}, {"top_eV": 3.48, "neighbours_at_the_top_Å": "O 1.94, O 2.12, O 2.19, Si 2.44, Si 2.46, O 2.67, Al 3.37", "next_site_eV": 2.76, "neighbours_there_Å": "O 1.99, O 2.09, O 2.25, Si 2.49, Al 2.55, O 2.65", "guest_moves_Å": 4.9, "film's_largest_move_Å": 2.4, "lesser_sites_passed": 5}], "film's_bonds_changed_at_the_end": {"broken": {"Al–O": 17, "Si–O": 4}, "made": {"Al–O": 20, "Si–O": 4}}, "lasting_change_in_the_film_eV": -1.18}}, "cell 2": {"search": "7 paths that a learned potential proposed, 746 pulls (116 of them drawing together atoms of the film that had lost a bond) and 19 bands met 393 sites and 66 converged saddles, in 31,586 force calls, of which the last 5,224 gained little or nothing.", "barrier_eV": {"r²SCAN": 3.14, "r²SCAN+rVV10": 3.12, "PBEsol": 3.1, "HSE06": 3.3, "DD-PBE0": 3.5}, "r²SCAN": {"lowest_site": {"film's_bonds_changed": {"broken": {"Si–O": 2}, "made": {"Al–O": 2, "Si–O": 1}}, "neighbours_Å": "O 1.79, O 2.00, O 2.20, Al 2.86", "guest's_Bader_charge_e": 1.37, "cell's_moment_μB": 1.0, "guest's_Hirshfeld_moment_μB": 0.85, "highest_filled_level": {"over_the_film's_valence_edge_eV": 2.5, "share_on_the_guest": 0.7}, "lowest_empty_level": {"over_the_film's_valence_edge_eV": 4.29, "share_on_the_guest": 0.65}, "film's_strain_energy_eV": 10.43, "atoms_within_3.6_Å_of_the_guest_xyz": "O -1.52 -0.71 0.62; O 0.00 0.85 -1.81; O 1.35 -1.29 1.17; Al 0.56 1.52 2.36; O 0.27 -0.26 3.40; Al 1.49 1.54 -2.68; Si 2.63 -2.23 0.52; Si 1.04 -1.65 2.90; O 2.64 -2.13 -1.05; Al -3.14 -1.44 0.90; O 2.74 0.30 -2.31"}, "highest_top": {"distance_from_the_lowest_site_Å": 7.1, "film's_bonds_changed_since_then": {"broken": {"Al–O": 3, "Si–O": 1}, "made": {"Al–O": 2, "Si–O": 2}}, "neighbours_Å": "O 2.08, O 2.14, O 2.19, O 2.50, O 2.83, Si 3.15", "guest's_Bader_charge_e": 1.53, "cell's_moment_μB": 1.0, "guest's_Hirshfeld_moment_μB": 1.3, "lowest_empty_level": {"over_the_film's_valence_edge_eV": 3.78, "share_on_the_guest": 0.57}, "film's_strain_energy_eV": 7.13, "atoms_within_3.6_Å_of_the_guest_xyz": "O 0.57 1.97 -0.30; O -1.14 -1.81 -0.07; O -0.32 1.18 1.82; O 0.23 -1.28 -2.14; Si -0.42 -0.24 2.73; Si -1.23 -1.90 -1.69; O 2.00 -2.01 -0.15; Si 0.27 2.57 1.24; Si -1.82 1.01 -2.37; Al -2.08 -1.97 1.56; O -2.19 -0.41 2.44; O -2.28 -0.79 -2.28; O 2.39 0.12 -2.31; O 1.12 -0.57 3.14; Al 0.22 2.92 -1.81"}, "hops": [{"top_eV": 2.34, "neighbours_at_the_top_Å": "O 1.79, O 2.00, O 2.16, Al 2.90", "next_site_eV": 0.97, "neighbours_there_Å": "O 2.06, O 2.18, O 2.19, Si 2.45, O 2.52, Al 3.00", "guest_moves_Å": 2.0, "film's_largest_move_Å": 2.7, "lesser_sites_passed": 3}, {"top_eV": 2.99, "top_is": "the highest point of a pull or a band, as no saddle converged", "neighbours_at_the_top_Å": "O 2.03, O 2.11, O 2.25, O 2.25, Si 2.45", "next_site_eV": 1.62, "neighbours_there_Å": "O 1.88, O 1.94, O 2.37, Si 2.45, Al 2.63, O 2.78", "guest_moves_Å": 5.1, "film's_largest_move_Å": 2.2, "lesser_sites_passed": 10}, {"top_eV": 3.08, "neighbours_at_the_top_Å": "O 1.90, O 2.17, O 2.19, Si 2.38, O 2.69, Al 2.76, O 2.88", "next_site_eV": 1.83, "neighbours_there_Å": "O 2.12, O 2.17, O 2.19, O 2.24", "guest_moves_Å": 1.4, "film's_largest_move_Å": 2.0, "lesser_sites_passed": 4}, {"top_eV": 3.14, "neighbours_at_the_top_Å": "O 2.08, O 2.14, O 2.19, O 2.50, O 2.83, Si 3.15", "next_site_eV": 1.45, "neighbours_there_Å": "O 2.07, O 2.14, O 2.19, O 2.20, O 2.25, O 2.47", "guest_moves_Å": 0.8, "film's_largest_move_Å": 1.9, "lesser_sites_passed": 5}, {"top_eV": 3.11, "neighbours_at_the_top_Å": "O 2.04, O 2.13, O 2.21, O 2.36, O 2.66, Al 2.66, O 2.81, O 2.86", "next_site_eV": 0.7, "neighbours_there_Å": "O 2.00, O 2.10, O 2.17, O 2.21, O 2.21, O 2.48", "guest_moves_Å": 3.2, "film's_largest_move_Å": 1.3, "lesser_sites_passed": 3}, {"top_eV": 2.94, "top_is": "the highest point of a pull or a band, as no saddle converged", "neighbours_at_the_top_Å": "O 2.05, O 2.15, O 2.43, O 2.44, O 2.48", "next_site_eV": 1.16, "neighbours_there_Å": "O 1.99, O 2.04, O 2.06, O 2.06", "guest_moves_Å": 2.4, "film's_largest_move_Å": 0.9, "lesser_sites_passed": 1}], "film's_bonds_changed_at_the_end": {"broken": {"Al–O": 8, "Si–O": 3}, "made": {"Al–O": 5, "Si–O": 4}}, "lasting_change_in_the_film_eV": 1.7}}}, "doubts": ["Some of these results are doubtful; see the notes after them."], "notes_on_the_results": {"doubts": ["In the single step over the highest top in cell 1, one of the film's atoms moves 1.9 Å, and the guest only 0.3 Å. That may be what frees the guest, or a lower chain may avoid it.", "In cell 2 the guest leaves the film damaged, so a lower way probably exists, which may be a collective one."]}, "run_times": ["further relaxations at one charge, in r²SCAN at the searches' cutoff, in our DFT code, 2 runs (113 atoms): 164 to 186 s each on one H100.", "a stretch of the search for hops, in r²SCAN at the searches' cutoff, in our DFT code, 9 runs (113 atoms): 782 to 4,243 s each on one H100.", "searches for saddles and their ends with a learned potential, and not DFT, 4 runs (113 atoms): 365 to 916 s each on one shared H100.", "bands that could complete a lower chain, in r²SCAN at the searches' cutoff, in our DFT code, 2 runs (113 atoms): 77 to 86 s each on one H100.", "single points in r²SCAN, with the search for lower states, in our DFT code, 8 runs (112 to 113 atoms): 124 to 916 s each on 8 vCPUs (AMD EPYC 9755).", "single points in r²SCAN, then r²SCAN+rVV10, then PBEsol, with the search for lower states, in our DFT code, 6 runs (113 atoms): 237 to 435 s each on 8 vCPUs (AMD EPYC 9755).", "single points in HSE06, then DD-PBE0, with the search for lower states, in our DFT code, 6 runs (113 atoms): 25 to 43 s each on one H100.", "relaxations of the film with the guest taken out, in r²SCAN at the searches' cutoff, in our DFT code, 2 runs (112 atoms): 510 to 623 s each on 4 vCPUs (AMD EPYC 9755).", "saddles from proposed paths, in r²SCAN at the searches' cutoff, in our DFT code (113 atoms): 581 s on one H100."]}